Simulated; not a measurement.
{"formula": "Y2Pd2Ga", "space_group": "Immm", "property": "Bader charges", "method": {"name": "r²SCAN, with Bader's analysis of the density", "program": "our DFT code", "known_error": "In our tests on over 100 crystals, our DFT code's and VASP's mean charges of an element differed by 0.01 e in the median, and by about 0.3 e at most, in perchlorates, where our DFT code's match a calculation with all the electrons."}, "notes": ["A Bader charge is not an oxidation state: in a salt it's usually smaller, and in an alloy it also counts how the atoms share the space.", "Our own script averages the atoms' charges, and gives any maximum of the density on a bond between two like atoms of a non-metal or metalloid to those atoms.", "Electrons between the atoms, as in an electride, count as an atom's unless the density has a maximum there."], "caution": "The crystal's structure or ground state is in some doubt; see the notes after the results.", "values": {"mean_charges_e": {"Y": 1.65, "Pd": -1.36, "Ga": -0.56}, "mean_basin_volumes_Å3": {"Y": 16.3, "Pd": 24.4, "Ga": 22.1}}, "structure": {"cell": {"a": 4.357, "b": 5.652, "c": 8.389}, "sites": [["Y", "4i", 0, 0, 0.2983], ["Pd", "4g", 0, 0.2616, 0], ["Ga", "2b", 0, 0.5, 0.5]], "relaxed_in": "r²SCAN", "starting_structure": "a calculated one from the Alexandria database"}, "ground_state": {"method": "r²SCAN", "program": "our DFT code", "energy_above_hull_meV_per_atom": 37, "magnetic_order": "none"}, "notes_on_the_results": {"notes": ["The remaining notes are on the crystal's structure and ground state.", "Learned potentials relaxed some other structures of this formula and put them higher, and DFT didn't calculate them, so one may still be lower."]}, "run_times": {"this_property": ["Our DFT code, r²SCAN single point with Bader charges (5 atoms, 864 k-points): 19 s on 4 vCPUs (AMD EPYC)."]}}